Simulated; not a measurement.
{"formula": "La3IrAu", "space_group": "P-1", "property": "Bader charges", "method": {"name": "r²SCAN, with Bader's analysis of the density", "program": "our DFT code", "known_error": "In our tests on over 100 crystals, our DFT code's and VASP's mean charges of an element differed by 0.01 e in the median, and by about 0.3 e at most, in perchlorates, where our DFT code's match a calculation with all the electrons."}, "notes": ["Sites are numbered by element in the order of the structure's list, and are given only where an element's atoms differ by 0.05 e or more.", "A Bader charge is not an oxidation state: in a salt it's usually smaller, and in an alloy it also counts how the atoms share the space.", "Our own script averages the atoms' charges, and gives any maximum of the density on a bond between two like atoms of a non-metal or metalloid to those atoms.", "Electrons between the atoms, as in an electride, count as an atom's unless the density has a maximum there.", "The values leave out spin–orbit coupling."], "caution": "The crystal's structure or ground state is in some doubt; see the notes after the results.", "values": {"mean_charges_e": {"La": 1.25, "Ir": -2.06, "Au": -1.68}, "charges_of_unlike_sites_e": {"La1": 1.31, "La2": 1.23, "La3": 1.2}, "mean_basin_volumes_Å3": {"La": 25.9, "Ir": 32.8, "Au": 36.8}}, "structure": {"cell": {"a": 5.771, "b": 7.368, "c": 7.97, "alpha": 69.98, "beta": 79.53, "gamma": 68.02}, "sites": [["La", "2i", 0.0436, 0.1196, 0.167], ["La", "2i", 0.357, 0.2091, 0.6878], ["La", "2i", 0.3625, 0.4563, 0.2269], ["Ir", "2i", 0.4179, 0.8312, 0.9754], ["Au", "2i", 0.1368, 0.6963, 0.5182]], "relaxed_in": "r²SCAN", "starting_structure": "a calculated one from the Alexandria database"}, "ground_state": {"method": "r²SCAN", "program": "our DFT code", "energy_above_hull_meV_per_atom": 61, "magnetic_order": "none"}, "notes_on_the_results": {"notes": ["The remaining notes are on the crystal's structure and ground state.", "Another structure of this formula, one built by analogy with a form of La₃IrSb, in space group Pnma, lies 53 meV per atom below the crystal."]}, "run_times": {"this_property": ["Our DFT code, r²SCAN single point with Bader charges (10 atoms, 336 k-points): 41 s on 16 vCPUs (Intel Xeon)."]}}